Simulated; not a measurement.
{"formula": "Al2CrS4", "space_group": "Imma", "property": "altermagnetism and spin splitting", "method": {"name": "r²SCAN", "program": "The DFT code and BoltzTraP2 26.3.1", "known_error": "Its classing of a given order agreed with a second analysis for all 137 antiferromagnets in our tests, and r²SCAN overstated the largest splitting by 40% in the one metal that we set against photoemission (Yang et al., arXiv:2405.12575)."}, "notes": ["The remaining notes are on the crystal's structure and ground state.", "r²SCAN can give a metal moments that are too large, or that the real one lacks, and can choose the wrong order."], "caution": "The crystal's structure or ground state is in some doubt; see the notes after the results.", "structure": {"cell": {"a": 6.918, "b": 7.109, "c": 10.378}, "sites": [["Al", "4a", 0, 0, 0], ["Al", "4e", 0, 0.25, 0.6388], ["Cr", "4c", 0.25, 0.25, 0.25], ["S", "8h", 0, 0.0123, 0.2343], ["S", "8i", 0.2394, 0.25, -0.0021]], "relaxed_in": "r²SCAN", "starting_structure": "a calculated one from the Materials Project"}, "values": {"is_altermagnet": true, "largest_spin_moment_within_a_sphere_μB": 3.3, "wave_type": "d", "mean_splitting_in_the_top_1_eV_of_filled_states_eV": 0.032, "mean_splitting_in_the_bottom_1_eV_of_empty_states_eV": 0.036, "largest_splitting_in_those_filled_states_eV": 0.107, "largest_spin_polarisation_of_a_current_percent": 11, "is_clearly_below_other_sorts_of_order": null, "best_other_order_less_best_altermagnet_meV_per_magnetic_atom": 21}, "ground_state": {"method": "r²SCAN", "program": "dft", "energy_above_hull_meV_per_atom": 33, "magnetic_order": "antiferromagnetic"}, "notes_on_the_results": {"notes": ["In the calculated order, spins are opposed in all of the Cr–Cr pairs at 3.46 Å. The real crystal's pattern can be another.", "It is an altermagnet, of d-wave type. No translation or inversion takes one spin's atoms to the other's, but a twofold rotation does. So the two spins' bands are split, with a sign that changes across two surfaces through Γ. Of the orders that were searched, the best that isn't an altermagnet lies 21 meV per Cr higher. That compares the best order of each sort on the structure and k-points of the search's rougher runs, and so leaves out what each gains by relaxing. An order that alternates from cell to cell is no altermagnet. For each of the 4 distinct ways to double the cell, the one that is most like this order was also run, with no atom moved from this order's own relaxed structure. The lowest of those, which alternates across the (011) planes, lies 21 meV per Cr higher. The energy that is given for the best other order counts the lowest of the doubled cells too.", "The splittings leave out spin–orbit coupling, and are between each band and the same band of the other spin at its k-point. A mean splitting is over a mesh of 251 k-points that is skewed to keep off the planes where symmetry allows no splitting. The largest splitting found in the top 1 eV of the filled states is 0.11 eV, between −0.49 and −0.38 eV from the Fermi level, at a point near k = (0.25, 0.1, 0.63). Bands are paired in order of energy, which understates a splitting where they cross. By BoltzTraP2, at 300 K and with one relaxation time for both spins, a current is polarised by up to 11%, one way along [3 0 2] and the other way along [3 0 −2]. Here k is in the reciprocal axes of the conventional cell.", "The remaining notes are on the crystal's structure and ground state.", "Learned potentials relaxed some other structures of this formula and put them higher, and DFT didn't calculate them, so one may still be lower.", "The ground state's bands, in r²SCAN, touch or overlap only slightly, and that functional can close a real gap."]}, "run_times": {"this_property": ["r²SCAN single point with band energies (14 atoms, 144 k-points, bands at 125 k-points, spin-polarised): 21 s on 16 vCPUs (AMD EPYC).", "BoltzTraP2, band interpolation and Boltzmann transport for one spin (14 atoms, 3 bands, 138 irreducible k-points): 2 s on 16 vCPUs (AMD EPYC).", "r²SCAN single point, 5 runs (spin-polarised): from 9 s (14 atoms, 128 k-points) to 16 s (28 atoms, 64 k-points) on 16 vCPUs (AMD EPYC), summing to 63 s.", "Together these used 23 vCPU-minutes."]}}